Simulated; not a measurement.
{"formula": "Mn3Pd2Pt3", "space_group": "Cmmm", "property": "electric field gradients and quadrupole couplings", "method": {"name": "r²SCAN", "program": "our DFT code", "known_error": "These runs use our DFT code's usual PAW data, as the ground state did."}, "notes": ["The gradients are for atoms at rest. Vzz is the tensor's principal value of largest size. A coupling is the size of eQVzz/h, for the isotope's tabulated quadrupole moment Q (Stone, IAEA, INDC(NDS)-0833, 2021). A site's number counts its element's sites in the structure's order.", "Spin–orbit coupling is left out, which can move the gradients at and beside Pt. In our tests it moved some heavy elements' by next to nothing, and Bi's in Bi₂Se₃ by over half.", "The gradients are those of the magnetic state, whose order, uneven filling of the orbitals or slight distortion can give a site a gradient or an asymmetry that the structure's symmetry forbids. Where it makes a site's atoms differ, the largest is given. An NQR line leaves out the hyperfine field of that order, which would split it.", "The remaining notes are on the crystal's structure and ground state.", "r²SCAN can give a metal moments that are too large, or that the real one lacks, and can choose the wrong order.", "r²SCAN's large moments on Mn made several metals' volumes over 5% too large in our tests."], "caution": "Some of these results are doubtful; see the notes after them.", "values": {"sites": {"Mn1": {"Vzz_1e21_V_per_m2": 1.95, "asymmetry": 0.66, "isotope": "55Mn", "quadrupole_coupling_size_MHz": 15.5, "highest_NQR_line_MHz": 4.35}, "Mn2": {"Vzz_1e21_V_per_m2": 0.94, "asymmetry": 0.01, "isotope": "55Mn", "quadrupole_coupling_size_MHz": 7.51, "highest_NQR_line_MHz": 2.25}, "Pd": {"Vzz_1e21_V_per_m2": 2.6, "asymmetry": 0.94, "isotope": "105Pd", "quadrupole_coupling_size_MHz": 41.5, "highest_NQR_line_MHz": 11.1}, "Pt1": {"Vzz_1e21_V_per_m2": 6.15, "asymmetry": 0.54, "Vzz_axis": "along c"}, "Pt2": {"Vzz_1e21_V_per_m2": 10.4, "asymmetry": 0.85, "Vzz_axis": "at 17° to its shortest bond (to Mn)"}}}, "structure": {"cell": {"a": 7.579, "b": 7.897, "c": 3.969}, "sites": [["Mn", "2a", 0, 0, 0], ["Mn", "4j", 0, 0.2642, 0.5], ["Pd", "4h", 0.2343, 0, 0.5], ["Pt", "2b", 0.5, 0, 0], ["Pt", "4e", 0.25, 0.25, 0]], "relaxed_in": "r²SCAN", "starting_structure": "a calculated one from the Open Quantum Materials Database"}, "ground_state": {"method": "r²SCAN", "program": "our DFT code", "energy_above_hull_meV_per_atom": 14, "magnetic_order": "ferrimagnetic"}, "notes_on_the_results": {"notes": ["By Löwdin's projections in our DFT code, Pt1's d orbitals hold 9.12 electrons, and dxy + dx²−y² − (dxz + dyz)/2 − dz² is −0.12, with z along the axis of Vzz; Pt2's d orbitals hold 9.14 electrons, and dxy + dx²−y² − (dxz + dyz)/2 − dz² is −0.05, with z along the axis of Vzz. These counts move charge from anions to cations, so they compare only between sites with like neighbours, and to about 0.03 electron. A positive imbalance makes Vzz more positive, but uneven p orbitals, which aren't counted, often outweigh it.", "The gradient at Pd, Pt1 and Pt2 is what is left of large parts that cancel. In our repeats of gradients over 0.3 × 10²¹ V/m² that passed our other checks, our DFT code's and VASP's sizes differed by over a quarter at 3 of 36 sites of Pd.", "At Mn1, Mn2 and Pd, a coarser mesh of k-points may change the gradient by up to a quarter, or by 0.04 × 10²¹ V/m² where it is small.", "We haven't compared a gradient at Pt1 and Pt2 with measurement, so the known error doesn't cover it.", "Where the asymmetry is near 1, Vzz's sign and axis say little."]}, "run_times": {"this_property": ["Our DFT code, r²SCAN single point with electric field gradients (8 atoms, 3,388 k-points, spin-polarised): 2.4 min on 16 vCPUs (Intel Xeon).", "Our DFT code, r²SCAN single point with electric field gradients on a coarser k-mesh as a check (8 atoms, 1,584 k-points, spin-polarised): 90 s on 16 vCPUs (Intel Xeon).", "Our DFT code, r²SCAN single point (8 atoms, 800 k-points, spin-polarised): 36 s on 16 vCPUs (AMD EPYC).", "Together these used 71 vCPU-minutes."]}}